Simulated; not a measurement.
{"formula": "Cu6AuGe", "space_group": "P-6m2", "property": "relaxed structure and formation energy", "method": {"name": "r²SCAN", "program": "dft", "known_error": "On alloys and other crystals with few anions or none in our tests, it missed measured formation enthalpies by 0.05 eV per atom and volumes by 1.5% on average. Its competing phases and elements may have used any of our builds. Put on one zero, their energies agreed within 0.13 meV per atom in nine of ten, but about one magnetic run in fifty ended in another state."}, "notes": ["A learned potential took the relaxation's first steps, and DFT finished it. No distortion of lower symmetry was looked for, except any that an order of spins or orbitals brings, so the crystal may be unstable against one.", "The values with spin–orbit coupling rest on a further run, with no atom moved. All the others leave it out.", "The hull is built from a list of measured and predicted phases of these elements, in the same method. Most of those were relaxed by a learned potential and then loosely by DFT, which in a few left the potential's cell as it was.", "In our tests the cohesive energies of 22 transition metals missed by 0.4 eV per atom on average, and a compound carries its elements' errors in proportion.", "The states at the Fermi level are averaged over about 0.1 eV.", "A label such as Cu1 counts that element's sites, in the structure's order.", "The formation energy is relative to fcc Cu, fcc Au and diamond Ge.", "Our list of phases has no other structure of this formula, so none was compared."], "structure": {"cell": {"a": 5.254, "c": 4.263}, "sites": [["Cu", "3j", 0.5016, 0.4984, 0], ["Cu", "3k", 0.827, 0.173, 0.5], ["Au", "1a", 0, 0, 0], ["Ge", "1d", "1/3", "2/3", 0.5]], "relaxed_in": "r²SCAN", "before_relaxation": {"source": "a calculated one from the Alexandria database", "space_group": "P-6m2", "cell": {"a": 5.31, "c": 4.344}, "sites": [["Cu", "3j", 0.5021, 0.4979, 0], ["Cu", "3k", 0.8273, 0.1727, 0.5], ["Au", "1a", 0, 0, 0], ["Ge", "1d", "1/3", "2/3", 0.5]]}}, "values": {"formation_energy_eV_per_atom": -0.008, "energy_above_hull_meV_per_atom": 13, "cohesive_energy_eV_per_atom": 3.84, "band_gap_eV": 0.0, "states_at_fermi_level_per_eV_per_atom": 0.3, "unenhanced_sommerfeld_coefficient_mJ_per_K2_per_mol_of_atoms": 0.71, "density_g_per_cm3": 10.61, "volume_Å3_per_atom": 12.74, "magnetic_order": "none", "formation_energy_with_spin_orbit_eV_per_atom": -0.015, "band_gap_with_spin_orbit_eV": 0.0, "states_at_fermi_level_with_spin_orbit_per_eV_per_atom": 0.3, "dimensions_of_bonding": 3, "is_polar": false, "nearest_neighbours_Å": {"Cu–Cu": 2.53, "Cu–Ge": 2.62, "Cu–Au": 2.63}, "neighbours": {"Cu1": "8 Cu (6 at 2.60 and 2 at 2.65 Å), 2 Ge at 2.62 Å and 2 Au at 2.63 Å [anticuboctahedron]", "Cu2": "8 Cu (2 at 2.53, 4 at 2.60 and 2 at 2.73 Å), 2 Ge at 2.63 Å and 2 Au at 2.65 Å [anticuboctahedron]", "Au": "12 Cu (6 at 2.63 and 6 at 2.65 Å) [anticuboctahedron]", "Ge": "12 Cu (6 at 2.62 and 6 at 2.63 Å) [anticuboctahedron]"}, "shortest_distances_of_other_pairs_Å": {"Au–Ge": 3.71}, "lowest_mixture_of_other_formulas": [{"formula": "Cu3Au", "space_group": "Pm-3m", "share_of_atoms": 0.5, "formation_energy_eV_per_atom": -0.041, "structure_is_from": "the Materials Project"}, {"formula": "Cu", "share_of_atoms": 0.375}, {"formula": "Ge", "share_of_atoms": 0.125}], "energy_above_that_mixture_meV_per_atom": 13}, "notes_on_the_results": {"notes": ["The relaxed crystal is itself among the listed phases, one from Alexandria.", "No lower state came from starting with parallel spins."]}, "run_times": {"relaxation_and_ground_state": ["The learned potential PET-MAD, first guess at the structure, which DFT may not use (8 atoms): 17 s on 4 vCPUs (AMD EPYC).", "r²SCAN single point, 5 runs (8 atoms): from 13 s (150 k-points, spin-polarised) to 22 s (392 k-points, spin-polarised, light settings) on 4 vCPUs, summing to 81 s.", "r²SCAN relaxation (8 atoms, 441 k-points, 5 steps): 3 s on one H100 GPU.", "r²SCAN single point with band energies (8 atoms, 576 k-points, bands at 209 k-points): 40 s on 4 vCPUs (Intel Xeon).", "r²SCAN single point with density of states (8 atoms, 252 k-points, 2,016-point k-mesh for the density of states): 13 s on 4 vCPUs (AMD EPYC 9R45).", "r²SCAN+SOC single point with density of states (8 atoms, 252 k-points, 2,016-point k-mesh for the density of states): 31 s on 16 vCPUs (AMD EPYC).", "Together these used 18 vCPU-minutes and 3 s of an H100."]}}